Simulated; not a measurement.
{"property": "binding of a point defect to a dislocation", "host": "AlSb", "host_structure": "zinc-blende", "dislocation": "90° Shockley partial", "burgers_vector": "1/6⟨112⟩, 2.52 Å long", "line": "⟨110⟩", "glide_plane": "{111}", "core": "Sb core", "form": "glide set, with the double-period reconstruction", "defect": "B in place of Al", "series": ["Substitutes for Al, and its vacancy, at the 90° Shockley partial (Sb core; double period) in AlSb, by defect", "B in place of Al at the dislocations of AlSb, by dislocation"], "definition": "The defect's energy in the perfect crystal less that at its best place found at the core, each over the same cell without it, so that a positive value means attraction. The defect is defined by the atoms added and removed, and may take any shape. The main value has the Fermi level 40% of the way up each method's own gap, which is about as near to the middle as the clean cores stay neutral in both r²SCAN and HSE06, and on each side the charge that HSE06 makes stable there, among those found. The cores' own bands keep their filling.", "cell": "A periodic cell of 576 atoms, 17.5 Å long along the line, has two straight dislocations of opposite sign, joined by a ribbon of intrinsic stacking fault. Each lies 21 Å from the nearest other, and the cell was strained to cancel its mean stress, except along the line. The two cores are chemically unlike, and can carry opposite charges, which shifts each one's electrostatic potential. One dislocation takes the defect.", "method": "Plane-wave PAW DFT in our DFT code, at 0 K, with no vibrations or spin–orbit coupling. Every run has a cutoff of 330 eV (the middle of its fade, and below the program's default for many elements), with our DFT code's larger frozen core for Sb, and Gaussian smearing of 0.01 eV. r²SCAN relaxed the structures, at its own lattice. The values in HSE06 and a dielectric-dependent r²SCAN hybrid (9.7% exact exchange, which is 1/ε∞ in r²SCAN) are single points on those. Each supercell's energy follows our DFT code's search for lower electronic states, magnetic ones included. The reference is a perfect supercell of 576 atoms with the same length along the line. Forces are under 0.02 eV/Å, at the k-point (¼, ¼, ¼). Charged cells have Kumagai and Oba's correction, with r²SCAN's static permittivity (a mean of 11.6), and the two cells are aligned by the potential at the atoms farthest from the cores. A charge counts only where our own test finds its carriers bound to the defect, and not spread through the cell or along a core. A carrier that only a hybrid's own relaxation would trap is missed.", "search": "At the core the learned potential PET-MAD made 65 relaxations, from unlike sites and from random leaps. At each charge of the main search another learned potential relaxed 45 starts. DFT relaxed 42 structures: the lowest of those and some sites picked for their strain or bonding, and at other charges its own lowest and some with a bond opened, and some in or beside the form in which the clean core traps a pair of carriers. The perfect crystal was searched likewise, with 7 in DFT.", "known_errors": "This kind of calculation missed its small check against measurements. In Si, r²SCAN binds neutral O 44% and neutral B 90% more strongly than measured, and neutral Au 53% more weakly, though measurements average over sites. A weaker check of sites, mostly against images of nitride alloys, passed with 9 of 10: in eight cases in GaN, AlN and diamond (four from one experiment) r²SCAN puts the solute on the observed side of the core, as its size alone would, and in GaN it picks the dislocation that gathers more Al, but not the one that gathers more Mg. Binding energies in other hosts, and the charge levels, are unchecked. In 15 repeats, a cell with 1.8 times the atoms changed r²SCAN's binding by 0.025 eV (3%) on average, and by up to 0.08 eV (20%) for a charged dopant in GaAs. In 5, a longer line changed it by 0.016 eV (1%) on average. In 29 random cases, two searches from different seeds, one twice as wide and neither with exchanges of atoms, gave main values within 0.05 eV in 25. For a vacancy and an interstitial in SiC they differed by 0.6 and 0.7 eV (19 and 66%). In 6 cases the energy at some charge differed by over 0.1 eV, so the other charges and the levels are less sure. On 67 bindings in 14 semiconductors, r²SCAN in VASP differed by 0.024 eV (2%) on average, and at most by 0.18 eV (43%), for Cu in InP. That leaves out five in which VASP ended in another spin state, and those in which it gave no value. In 58 tests of r²SCAN, PBEsol and RPBE on small cells, these settings gave forces within 0.5% of those at 600 eV with the default cores.", "doubts": ["Some of these results are doubtful; see the notes after them."], "charge": {"at_the_core": 0, "in_the_perfect_crystal": 0}, "binding_energy_eV": {"r²SCAN": 0.4, "HSE06": 0.41, "dielectric-dependent r²SCAN hybrid": 0.41}, "by_charge": {"+2": {"r²SCAN at the core": "leaves holes in a band", "r²SCAN in the perfect crystal": "leaves holes in a band"}, "0": {"r²SCAN at the core": "4 Sb at 2.32–2.37 Å, 0.0 μB", "r²SCAN in the perfect crystal": "4 Sb at 2.37–2.38 Å, 0.0 μB", "binding_eV": {"r²SCAN": 0.4, "HSE06": 0.41}}, "−1": {"r²SCAN at the core": "4 Sb at 2.33–2.36 Å, 1.0 μB", "r²SCAN in the perfect crystal": "leaves electrons in a band"}, "−2": {"r²SCAN at the core": "4 Sb at 2.29–2.40 Å, 0.0 μB", "r²SCAN in the perfect crystal": "3 Sb at 2.34 Å, 0.0 μB, and metastable, as freeing carriers to a band gains 0.86 eV"}, "−3": {"r²SCAN at the core": "4 Sb at 2.30–2.41 Å, 1.0 μB, but not stable while the clean core is neutral, so the core itself may hold these carriers", "r²SCAN in the perfect crystal": "not calculated"}}, "charge_levels": {"about": "Transitions between the charges that count, in eV above the perfect crystal's valence edge, so with no shallow, hydrogen-like ones. HSE06 has only the charges that r²SCAN makes stable, or nearly so, in or near its gap, at the core or in the crystal. The core's are given only within the window in which the clean core stays neutral, as judged by the clean array's bands and by opening a bond to trap two carriers. Here it's narrowed by a deeper trap, which separate runs found by relaxing a guest's charged form without the guest.", "r²SCAN": {"crystal's_gap": 1.52, "in_the_perfect_crystal": "none found", "window": [0.31, 0.63], "at_the_core": {"0/−2": 0.57}, "binding_eV_with_the_Fermi_level_at_the_window's_ends": [0.4]}, "HSE06": {"crystal's_gap": 1.79, "in_the_perfect_crystal": "none found", "window": [0.31, 0.85], "at_the_core": {"0/−2": 0.8}, "binding_eV_with_the_Fermi_level_at_the_window's_ends": [0.41]}}, "by_place": {"about": "r²SCAN's binding at each unlike place that it relaxed, with the charge 0 there and in the perfect crystal. It leaves out 2 where the defect didn't hold that charge or the other dislocation changed, which may be lower.", "columns": ["x from the core's middle (Å)", "y", "the clean site's volume (% over the crystal's)", "nearest atoms", "binding (eV)"], "rows": [[-3.4, -3.3, -3.4, "4 Sb at 2.32–2.37 Å", 0.4], [3.8, -3.4, -2.2, "4 Sb at 2.32–2.36 Å", 0.36], [-2.3, -6.9, -3.5, "4 Sb at 2.33–2.36 Å", 0.34], [-12.3, -10.3, 0.0, "4 Sb at 2.37–2.38 Å", 0.0, "between the dislocations"], [1.1, 0.4, 2.0, "4 Sb at 2.33–2.43 Å", -0.06], [2.9, 3.9, 5.3, "4 Sb at 2.37–2.53 Å", -0.53]]}, "structures_in_r²SCAN": {"about": "Of the main states. Atoms are given in Å from the guest, with z along the line, and at the core y normal to {111}. The crystal's nearest neighbours are 2.68 Å apart. A Löwdin charge depends on its basis, and suits only a comparison of the two places.", "clean_core": {"period_ang": 8.74, "in_8.74_ang_of_line": {"rings_of_3_4_5_or_7_atoms": {"5": 4, "7": 8}, "atoms_without_their_four_usual_neighbours": {"Sb bonded to 3 Al and 1 Sb": 4}}, "shortest_and_longest_bonds_ang": {"Al–Sb": [2.61, 2.79], "Sb–Sb": [2.9, 2.9]}, "least_and_greatest_bond_angle_deg": [95, 133]}, "at_the_core": {"ang_from_the_core's_middle": 4.7, "side": "the extra half-plane's (compressed)", "clean_site's_Voronoi_volume_percent_over_the_crystal's": -3.4, "clean_site's_neighbours": {"Sb": 4}, "nearest_atoms": "4 Sb at 2.32–2.37 Å", "ang_off_its_site": 0.04, "host_atoms_that_moved_over_0.3_bonds": 0, "Lowdin_charge_e": -0.6, "moment_added_to_the_cell_muB": 0.0, "atoms": ["B 0.00 0.00 0.00", "Sb 0.99 -0.89 -1.91", "Sb -2.23 -0.70 0.03", "Sb 0.28 2.32 -0.18", "Sb 1.07 -0.70 1.99", "Al 3.48 -0.03 -1.87", "Sb 2.96 2.57 -1.33", "Al -3.60 0.16 -2.11", "Al -3.59 0.17 2.18", "Al 1.12 -3.41 2.20", "Al 0.02 0.10 -4.22", "Al -2.54 -3.39 0.04", "Al 1.08 -3.54 -2.09", "Al -0.64 3.67 2.08", "Al 0.01 0.11 4.33", "Al 3.63 0.03 2.37", "Al -0.89 3.65 -2.21", "Sb -3.24 2.84 2.16"]}, "in_the_perfect_crystal": {"nearest_atoms": "4 Sb at 2.37–2.38 Å", "ang_off_its_site": 0.0, "host_atoms_that_moved_over_0.3_bonds": 0, "Lowdin_charge_e": -0.56, "moment_added_to_the_cell_muB": 0.0, "relaxation_volume_from_the_cell's_pressure_ang3": -26.2, "atoms": ["B 0.00 0.00 0.00", "Sb 0.00 2.37 0.00", "Sb -2.24 -0.79 0.00", "Sb 1.12 -0.79 1.94", "Sb 1.12 -0.79 -1.94", "Al -1.24 3.48 -2.14", "Al -1.24 3.48 2.15", "Al -3.69 0.01 2.15", "Al -3.70 0.00 -2.15", "Al 2.48 3.48 0.00", "Al -2.46 -3.50 0.00", "Al 3.70 0.01 2.13", "Al 1.23 -3.49 2.13", "Al 3.70 0.00 -2.13", "Al 1.23 -3.49 -2.13", "Al -0.01 0.00 -4.29", "Al -0.01 0.00 4.29"]}}, "notes_on_the_results": {"doubts": ["Its 0/−2 level at the core is the clean core's own trap, which the guest lowers by under 10%."]}, "run_times": ["r²SCAN relaxation of the host alone in the dipole's cell, with a search for lower electronic states, in our DFT code (576 atoms): 659 s on 32 vCPUs (AMD EPYC).", "a search of a defect's sites and shapes, with the learned potential PET-MAD, 2 runs (576 atoms): 160 to 227 s each on 16 vCPUs (AMD EPYC, AMD EPYC 9755).", "r²SCAN relaxation of the defect in the dipole's cell, with a search for lower electronic states, in our DFT code, 42 runs (576 atoms): 35 to 121 s each on one H100.", "relaxations with a learned potential, and not DFT, 9 runs (576 atoms): 3 to 12 s each on one shared H100.", "r²SCAN relaxation of the host after the guest has left, in the dipole's cell, with a search for lower electronic states, in our DFT code, 4 runs (576 atoms): 70 to 105 s each on one H100.", "HSE06 single point of the defect in the dipole's cell, with a search for lower electronic states, in our DFT code, 4 runs (576 atoms): 62 to 80 s each on one H100.", "HSE06 single point of the host alone in the dipole's cell, with a search for lower electronic states, in our DFT code (576 atoms): 63 s on one H100.", "r²SCAN relaxation of carriers that the clean core traps, in the dipole's cell, with a search for lower electronic states, in our DFT code, 2 runs (576 atoms): 58 to 95 s each on one H100.", "HSE06 single point of carriers that the clean core traps, in the dipole's cell, with a search for lower electronic states, in our DFT code (576 atoms): 68 s on one H100.", "dielectric-dependent r²SCAN hybrid single point of the defect in the dipole's cell, with a search for lower electronic states, in our DFT code (576 atoms): 97 s on one H100.", "dielectric-dependent r²SCAN hybrid single point of the host alone in the dipole's cell, with a search for lower electronic states, in our DFT code (576 atoms): 90 s on one H100.", "r²SCAN relaxation of the host alone in the perfect supercell, with a search for lower electronic states, in our DFT code (576 atoms): 31 s on one H100.", "r²SCAN relaxation of the defect in the perfect supercell, with a search for lower electronic states, in our DFT code, 7 runs (576 atoms): 34 to 66 s each on one H100.", "HSE06 single point of the defect in the perfect supercell, with a search for lower electronic states, in our DFT code (576 atoms): 63 s on one H100.", "HSE06 single point of the host alone in the perfect supercell, with a search for lower electronic states, in our DFT code (576 atoms): 67 s on one H100.", "dielectric-dependent r²SCAN hybrid single point of the defect in the perfect supercell, with a search for lower electronic states, in our DFT code (576 atoms): 91 s on one H100.", "dielectric-dependent r²SCAN hybrid single point of the host alone in the perfect supercell, with a search for lower electronic states, in our DFT code (576 atoms): 93 s on one H100."]}